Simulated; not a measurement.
{"formula": "CuTeF6", "space_group": "P-1", "property": "magnetic ground state among collinear orders", "method": {"name": "r²SCAN", "program": "dft", "known_error": "On insulators without a U in our tests, it told rightly whether a magnet has a net moment or is an antiferromagnet in 124 of 135, missed measured ordered moments by 0.4 μB on average, and gave an order to 9 of 22 that really have none. Its competing phases and elements may have used any of our builds. Put on one zero, their energies agreed within 0.13 meV per atom in nine of ten, but about one magnetic run in fifty ended in another state."}, "notes": ["The moments are spins alone, and a site's is that within a sphere whose radius is about 0.4 of its atom's shortest bond.", "A label such as F1 counts that element's sites, in the structure's order.", "The values with spin–orbit coupling rest on a further run, with no atom moved and the spins started along c. All the others leave it out."], "caution": "Some of these results are doubtful; see the notes after them.", "values": {"magnetic_order": "antiferromagnetic", "kind_of_order_is_decided_in_this_method": true, "net_moment_μB_per_formula_unit": 0.0, "site_moments_μB": {"Cu": [0.74, -0.74], "F1": [0.04, -0.04], "F2": [0.04, -0.04]}, "with_spin_orbit": {"sizes_of_spin_moments_μB": {"Cu": 0.74}}, "without_it_on_the_same_k_points": {"sizes_of_spin_moments_μB": {"Cu": 0.74}}, "list_of_orders_from_another_structure_or_filling": [{"order": "the ground state's order (spins opposed in 2/3 of the Cu–Cu pairs at 5.41 Å and 2/3 at 5.68 Å)", "energy_meV_per_magnetic_atom": -33}, {"order": "spins opposed in none of the Cu–Cu pairs at 5.41 Å and all at 5.68 Å", "energy_meV_per_magnetic_atom": -14.6}, {"order": "spins opposed in 2/3 of the Cu–Cu pairs at 5.41 Å and 1/3 at 5.68 Å", "energy_meV_per_magnetic_atom": -7.6}, {"order": "parallel spins", "energy_meV_per_magnetic_atom": 0}]}, "structure": {"cell": {"a": 5.199, "b": 5.235, "c": 5.59, "alpha": 62.84, "beta": 89.69, "gamma": 62.12}, "sites": [["Cu", "1a", 0, 0, 0], ["Te", "1f", 0.5, 0, 0.5], ["F", "2i", 0.1234, 0.1199, 0.2402], ["F", "2i", 0.2346, 0.1319, 0.7547], ["F", "2i", 0.395, 0.4842, 0.2586]], "relaxed_in": "r²SCAN", "starting_structure": "a calculated one from the Open Quantum Materials Database"}, "ground_state": {"method": "r²SCAN", "program": "dft", "energy_above_hull_meV_per_atom": 119}, "notes_on_the_results": {"notes": ["By their coarse meshes of k-points, the list's energies can be several meV off.", "The crystal's relaxation began in space group R-3 with 8 atoms in the primitive cell, and didn't keep that symmetry.", "Spins are opposed in all of the Cu–Cu pairs at 5.20 Å and in none at 5.23 Å. The spins form alternating (1 0 −1) layers, 3.8 Å apart.", "This is the lowest state found from 11 collinear starts. The list's distances and energies, per Cu, are from rougher runs with fewer k-points, on the structure to which parallel spins first relaxed. With the two compared states relaxed and with the full k-points, this state lies 12.1 meV per Cu below parallel spins. The list leaves out the state without moments, which lies at +97.", "The starting structure's symmetry leaves electrons in a partly filled degenerate level, which this order's lower symmetry splits. Parallel spins weren't found with the same distortion, so the small difference between the two may hold more than a coupling of the spins.", "The list is from before parallel spins gained 102 meV per Cu, so its differences hold much of that gain, and aren't couplings of the spins.", "Without a U, the gap in r²SCAN of a compound with moments on an open d shell can be several times too narrow."]}}